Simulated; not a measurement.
{"formula": "CoNi5Pd12", "space_group": "Cmmm", "property": "magnetic ground state among collinear orders", "method": {"name": "r²SCAN", "program": "dft", "known_error": "On metals of V to Ni other than oxides and halides in our tests, it told rightly whether a magnet has a net moment or is an antiferromagnet in 82 of 96, made strong magnets' net moments 14% too large on average, and gave moments to 13 of 22 that have no magnetic order. Its competing phases and elements may have used any of our builds. Put on one zero, their energies agreed within 0.13 meV per atom in nine of ten, but about one magnetic run in fifty ended in another state."}, "notes": ["The moments are spins alone, and a site's is that within a sphere whose radius is about 0.4 of its atom's shortest bond.", "A label such as Ni1 counts that element's sites, in the structure's order.", "Moments that are too large can reverse the polarisation's sign, as they do in iron.", "r²SCAN puts the magnetic metals Cr, Fe and Co too low in energy beside many of their compounds, so one that has been made can seem unstable, most of all where that element is among its competing phases.", "In our tests r²SCAN made most magnetic metals' net moments too large, a few by over half. A weak moment can be several times too large, and even a large one may not be real."], "caution": "Some of these results are doubtful; see the notes after them.", "values": {"magnetic_order": "ferromagnetic", "kind_of_order_is_decided_in_this_method": true, "net_moment_μB_per_formula_unit": 10.9, "magnetisation_T": 0.52, "site_moments_μB": {"Co": 2.34, "Ni1": 1.07, "Ni2": 1.07, "Ni3": 1.06, "Pd1": 0.32, "Pd2": 0.33, "Pd3": 0.33, "Pd4": 0.32}, "spin_polarisation_at_fermi_level_percent": -72, "list_of_orders": [{"order": "parallel spins", "energy_meV_per_magnetic_atom": 0}, {"order": "spins opposed in none of the Co–Ni3 pairs at 2.74 Å, none of the Ni1–Ni2 pairs at 2.74 Å and half of the Ni2–Ni2 pairs at 5.78 Å", "energy_meV_per_magnetic_atom": 10.4}, {"order": "spins opposed in none of the Co–Ni3 pairs at 2.74 Å, none of the Ni1–Ni2 pairs at 2.74 Å and all of the Ni2–Ni2 pairs at 5.78 Å", "energy_meV_per_magnetic_atom": 36}, {"order": "Co opposed to Ni (spins opposed in all of the Co–Ni3 pairs at 2.74 Å, none of the Ni1–Ni2 pairs at 2.74 Å and none of the Ni2–Ni2 pairs at 5.78 Å)", "energy_meV_per_magnetic_atom": 63}]}, "structure": {"cell": {"a": 10.866, "b": 11.654, "c": 3.884}, "sites": [["Co", "2a", 0, 0, 0], ["Ni", "2c", 0.5, 0, 0.5], ["Ni", "4i", 0, 0.334, 0], ["Ni", "4j", 0, 0.166, 0.5], ["Pd", "4g", 0.3437, 0, 0], ["Pd", "4h", 0.1572, 0, 0.5], ["Pd", "8p", 0.1566, 0.1674, 0], ["Pd", "8q", 0.1559, 0.3334, 0.5]], "relaxed_in": "r²SCAN", "starting_structure": "a guess, made by putting other elements into another crystal's structure, and relaxing or resizing it with learned potentials"}, "ground_state": {"method": "r²SCAN", "program": "dft", "energy_above_hull_meV_per_atom": 4}, "notes_on_the_results": {"notes": ["By their coarse meshes of k-points, the list's energies can be several meV off.", "The polarisation is averaged over about 0.1 eV, and is negative since it favours the minority spin.", "This is the lowest state found from 32 collinear starts. The list's distances and energies, per Co or Ni atom, are from rougher runs with fewer k-points, on the structure relaxed from parallel spins. With the two compared states relaxed and with the full k-points, the best other state lies 7.1 meV per Co or Ni atom higher. The best other state turns over less often than the simplest orders do, as with two layers up and two down, or unevenly, as with one spin in four. Against parallel spins, the lowest of the simplest lies at +29 meV per Co or Ni atom with the full k-points. The list leaves out further states, from +60 up."]}}